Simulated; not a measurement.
{"formula": "YCrF5", "space_group": "P2_1/c", "property": "relaxed structure and formation energy", "method": {"name": "r²SCAN+U (U = 1 eV on Cr)", "program": "dft", "known_error": "On oxides and halides with a U in our tests, it missed measured formation enthalpies by 0.03 eV per atom and volumes by 1% on average. Its competing phases and elements may have used any of our builds. Put on one zero, their energies agreed within 0.13 meV per atom in nine of ten, but about one magnetic run in fifty ended in another state."}, "notes": ["A learned potential took the relaxation's first steps, and DFT finished it. No distortion of lower symmetry was looked for, except any that an order of spins or orbitals brings, so the crystal may be unstable against one.", "The hull is built from a list of measured and predicted phases of these elements, in the same method. Most of those were relaxed by a learned potential and then loosely by DFT, which in a few left the potential's cell as it was.", "The energies of the metals with a U, and of O₂, F₂ and Cl₂, each have a shift that is fitted to measured formation enthalpies.", "In our tests on fluorides of Cr and Co, the method favoured the metal's higher valence by about 0.2 eV per metal atom, which bears on the energy above the hull.", "A label such as F1 counts that element's sites, in the structure's order.", "The formation energy is relative to hcp Y (ferromagnetic in r²SCAN, unlike the real metal; the moments lower that metal by about 40 meV per Y atom), Cr's fitted energy and F₂'s fitted energy.", "In our tests on five chlorides and bromides, the gap in r²SCAN with a U was up to 1.5 eV too narrow. We have tested no fluoride, whose gap may be several eV too narrow.", "r²SCAN+U can choose the wrong magnetic order, or give one to a crystal that really has none."], "caution": "Some of these results are doubtful; see the notes after them.", "structure": {"cell": {"a": 5.675, "b": 10.336, "c": 8.46, "beta": 105.04}, "sites": [["Y", "4e", 0.0722, 0.2406, 0.3591], ["Cr", "4e", 0.4948, 0.5043, 0.7056], ["F", "4e", 0.1072, 0.2023, 0.6166], ["F", "4e", 0.2079, 0.6001, 0.2343], ["F", "4e", 0.2072, 0.6159, 0.6515], ["F", "4e", 0.35, 0.0989, 0.3503], ["F", "4e", 0.3565, 0.1096, 0.9416]], "relaxed_in": "r²SCAN+U (U = 1 eV on Cr)", "before_relaxation": {"source": "a calculated one from the Alexandria database", "space_group": "P2_1/c", "cell": {"a": 5.738, "b": 10.59, "c": 8.551, "beta": 105.44}, "sites": [["Y", "4e", 0.0734, 0.2417, 0.3588], ["Cr", "4e", 0.4947, 0.5027, 0.7063], ["F", "4e", 0.1132, 0.2035, 0.6169], ["F", "4e", 0.2057, 0.6024, 0.2316], ["F", "4e", 0.2106, 0.619, 0.6573], ["F", "4e", 0.3483, 0.1, 0.3528], ["F", "4e", 0.3533, 0.1078, 0.942]]}}, "values": {"formation_energy_eV_per_atom": -3.638, "energy_above_hull_meV_per_atom": 94, "band_gap_eV": 3.11, "gap_is_direct": true, "least_direct_gap_eV": 3.11, "density_g_per_cm3": 3.27, "volume_Å3_per_atom": 17.11, "magnetic_order": "ferromagnetic", "kind_of_order_is_decided_in_this_method": false, "net_moment_μB_per_formula_unit": 4.0, "dimensions_of_bonding": 3, "is_polar": false, "nearest_neighbours_Å": {"Cr–F": 1.95, "Y–F": 2.15}, "neighbours": {"Y": "6 F at 2.15 to 2.21 Å [YF₆ octahedron, angles 83 to 96°]", "Cr": "5 F (4 at 1.95 to 2.00 and 1 at 2.47 Å) [distorted CrF₅ square pyramid]", "F1": "2 Y at 2.17 and 2.19 Å (152° apart)", "F2, F3 and F4": "1 Cr at 1.95 to 1.96 Å and 1 Y at 2.15 to 2.17 Å", "F5": "2 Cr at 2.00 and 2.47 Å and 1 Y at 2.21 Å"}, "shortest_distances_of_other_pairs_Å": {"Cr–Cr": 3.5, "Y–Cr": 3.74}, "lowest_mixture_of_other_formulas": [{"formula": "YF3", "space_group": "Pnma", "share_of_atoms": 0.571, "formation_energy_eV_per_atom": -4.502, "structure_is_from": "the Materials Project"}, {"formula": "CrF3", "space_group": "R-3c", "share_of_atoms": 0.381, "formation_energy_eV_per_atom": -3.044, "structure_is_from": "the Materials Project"}, {"formula": "Cr", "share_of_atoms": 0.048}], "energy_above_that_mixture_meV_per_atom": 94}, "notes_on_the_results": {"notes": ["Through its 6 F, Y shares corners with 2 Y (Y–F–Y 152°) and 5 Cr. Through its 5 F, Cr shares an edge with 1 Cr, and corners with 5 Y.", "Another structure of this formula, one from the Materials Project in space group Immm, lies 101 meV per atom above the crystal.", "The lowest calculated mixture of competing phases rests on the fitted energy of Cr, with which that metal's compounds are usually off by 0.1 eV for each of its atoms, and seldom by over 0.3. Alloys and other metal-rich compounds of Cr are left out in r²SCAN+U, and one of them might lower the mixture.", "The magnetic order is undecided, since the lowest states are too close to rank with confidence.", "The gap depends on the order: in r²SCAN+U and on the same k-points, another state, with opposed spins and no net moment, has a gap that is 0.15 eV wider.", "Occupations of the d shells' natural orbitals, out of 1 for each spin, with U = 1 eV on Cr: Cr, majority 0.99, 0.98 × 2, 0.93, 0.18 and minority 0.14, 0.06, 0.05, 0.04, 0.03.", "The electrons with a U may settle in several states, and this is the lowest that a search found in this cell.", "The band gap is direct, at Γ. Both edges of the gap belong to the majority spin."]}, "run_times": {"relaxation_and_ground_state": ["The learned potential PET-OMat, first guess at the structure, which DFT may not use (28 atoms): 10 s on 4 vCPUs (AMD EPYC).", "r²SCAN+U single point, 23 runs (spin-polarised): from 11 s (28 atoms, 24 k-points) to 63 s (28 atoms, 90 k-points) on 16 vCPUs (AMD EPYC), summing to 8.0 min.", "r²SCAN+U single point, 2 runs (28 atoms, 12 k-points, spin-polarised, light settings): 15 to 19 s each on 4 vCPUs (AMD EPYC).", "r²SCAN+U search for the lowest filling of the orbitals, 2 runs (28 atoms, 6 k-points, spin-polarised, light settings): 21 to 79 s each on 4 vCPUs (AMD EPYC).", "r²SCAN+U relaxation (28 atoms, 24 k-points, spin-polarised, 6 steps): 25 s on 16 vCPUs (AMD EPYC).", "r²SCAN+U single point with band energies, 2 runs (28 atoms, 90 k-points, spin-polarised): 27 s (bands at 5 k-points) and 50 s (bands at 78 k-points) on 16 vCPUs.", "Together these used 2.7 vCPU-hours."]}}